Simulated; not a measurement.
{"formula": "MgFeAl6Si2O12(BO3)2", "space_group": "Pmc2_1", "property": "effective masses", "method": {"name": "r²SCAN+U without spin–orbit coupling or phonons, as the bare bands' conductivity masses, averaged over each edge's carriers at 300 K", "program": "The DFT code and BoltzTraP2 26.3.1"}, "notes": ["A carrier's mass is the harmonic mean over directions.", "The distance to the next band is the least at one k-point, among the states within 0.1 eV of the edge.", "The moments are held in their order, which a real crystal may have lost at 300 K. Another order, even of nearly the same energy, can halve or double a heavy mass.", "Values are capped at 50 mₑ. A heavier mass is only rough, and the interpolation's noise can make it far too light.", "These masses can depend strongly on the U, and with the same U two codes differed by a quarter in one of our tests. Real carriers in such a crystal may hop as small polarons, which are left out.", "The remaining notes are on the crystal's structure and ground state.", "In our tests on oxides, the gap in r²SCAN with a U missed measured ones by 0.5 eV on average, and was about as often too wide as too narrow.", "r²SCAN+U can choose the wrong magnetic order, or give one to a crystal that really has none."], "caution": "Some of these results are doubtful; see the notes after them.", "structure": {"cell": {"a": 5.756, "b": 10.359, "c": 11.04}, "sites": [["Mg", "2a", 0, 0.1565, -0.0002], ["Fe", "2b", 0.5, 0.3495, 0.4372], ["Al", "2a", 0, 0.0243, 0.7718], ["Al", "2b", 0.5, 0.4771, 0.6683], ["Al", "4c", 0.2497, 0.248, 0.2184], ["Al", "4c", 0.2495, 0.251, 0.72], ["Si", "2a", 0, 0.1828, 0.4562], ["Si", "2b", 0.5, 0.3132, 0.9832], ["B", "2a", 0, 0.5005, 0.7209], ["B", "2b", 0.5, 0.0025, 0.7185], ["O", "2a", 0, 0.0244, 0.4311], ["O", "2a", 0, 0.1298, 0.1964], ["O", "2a", 0, 0.2039, 0.8192], ["O", "2a", 0, 0.2254, 0.5986], ["O", "2a", 0, 0.3697, 0.2158], ["O", "2b", 0.5, 0.1272, 0.2213], ["O", "2b", 0.5, 0.2756, 0.8402], ["O", "2b", 0.5, 0.2981, 0.6226], ["O", "2b", 0.5, 0.3661, 0.2376], ["O", "2b", 0.5, 0.4714, 0.0099], ["O", "4c", 0.2048, 0.4321, 0.7222], ["O", "4c", 0.2278, 0.2393, 0.3883], ["O", "4c", 0.2717, 0.255, 0.0482], ["O", "4c", 0.2949, 0.0705, 0.7183]], "relaxed_in": "r²SCAN+U (U = 2.5 eV on Fe)", "starting_structure": "a calculated one from the Materials Project"}, "values": {"electron_mass_mₑ": 1.0, "electron_masses_by_direction_mₑ": {"along c": 0.93, "along a": 1.1, "along b": 1.1}, "electron_density_of_states_mass_mₑ": 0.86, "effective_density_of_conduction_states_at_300_K_per_cm3": 2e+19, "distance_to_the_next_conduction_band_of_its_spin_eV": 0.13, "hole_mass_mₑ": "over 50", "hole_masses_by_direction_mₑ": {"along a": "over 50", "along c": "over 50", "along b": "over 50"}, "hole_density_of_states_mass_mₑ": 23, "effective_density_of_valence_states_at_300_K_per_cm3": 2.7e+21, "distance_to_the_next_valence_band_of_its_spin_eV": 0.0}, "ground_state": {"method": "r²SCAN+U", "program": "dft", "energy_above_hull_meV_per_atom": 0, "magnetic_order": "antiferromagnetic"}, "notes_on_the_results": {"notes": ["Holes: 2600 mₑ along a, 2700 along c and 44000 along b, with a harmonic mean of 3800. Their density-of-states mass, with all bands and valleys, is 22.5 mₑ. At the edge's own wavevector, the next band of its spin lies 0.01 eV lower. Among the states within 0.1 eV of the edge, that vertical distance falls to zero.", "The magnetic cell is twice as large as the crystal's primitive cell. That folds the bands, so the next band can be the same one, brought from another wavevector."], "on_the_method": {"known_error": "We have no test on magnets or on bands as narrow as its holes', whose masses depend strongly on the functional and the U, and whose real carriers often hop as small polarons."}}, "run_times": {"this_property": ["r²SCAN+U single point with band energies, 8 runs (120 atoms, 36 k-points, spin-polarised): from 1.7 min (bands at 1 k-point) to 17 min (bands at 160 k-points) on 16 vCPUs (AMD EPYC), summing to 82 min.", "BoltzTraP2, band interpolation and Boltzmann transport (120 atoms, 10 bands, 125 irreducible k-points): 3 s on 4 vCPUs (AMD EPYC).", "Together these used 22 vCPU-hours."]}}